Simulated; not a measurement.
{"formula": "BaYCu10", "space_group": "Pmmm", "property": "plasma frequency and Fermi velocity", "method": {"name": "r²SCAN", "program": "The DFT code and BoltzTraP2 26.3.1", "known_error": "In our tests on 28 metals, its plasma frequencies missed the measured ones by 13% in the median and were mostly too high, most of all in the magnets Fe and FeSn, at 1.7 and 2.6 times the measured."}, "notes": ["BoltzTraP2 interpolated the bands from 9282 irreducible k-points. The sums over the Fermi surface are at 300 K, without spin–orbit coupling. The plasma frequency is Drude's, unscreened. All electrons are taken to have one mean free path λ, which isn't calculated. Correlations that make electrons heavier are left out."], "values": {"plasma_frequency_eV": 4.66, "rms_fermi_velocity_1e5_m_per_s": 5.32, "resistivity_times_mean_free_path_1e-16_ohm_m2": 13.4, "lowest_plasma_frequency_eV": 3.59, "highest_plasma_frequency_eV": 6.15, "resistivity_times_mean_free_path_along_best_axis_1e-16_ohm_m2": 8.58, "resistivity_times_mean_free_path_along_worst_axis_1e-16_ohm_m2": 18.7}, "structure": {"cell": {"a": 4.005, "b": 5.175, "c": 9.019}, "sites": [["Ba", "1a", 0, 0, 0], ["Y", "1g", 0, 0.5, 0.5], ["Cu", "1d", 0.5, 0, 0.5], ["Cu", "1f", 0.5, 0.5, 0], ["Cu", "2q", 0, 0, 0.3432], ["Cu", "2r", 0, 0.5, 0.1808], ["Cu", "4v", 0.5, 0.2603, 0.2673]], "relaxed_in": "r²SCAN", "starting_structure": "a calculated one from the Alexandria database"}, "ground_state": {"method": "r²SCAN", "program": "dft", "energy_above_hull_meV_per_atom": 35, "magnetic_order": "none"}, "notes_on_the_results": {"notes": ["The plasma frequency is 6.15 eV along a, 3.79 along c and 3.59 along b, with a root mean square of 4.66. On their own k-mesh, these sums have 0.46 states per eV and atom at the Fermi level.", "The resistivity times λ is 8.58 × 10⁻¹⁶ Ω m² along a, 18.4 along c and 18.7 along b, with a harmonic mean of 13.4."]}, "run_times": {"this_property": ["r²SCAN single point with band energies, 29 runs (12 atoms, 252 k-points): from 21 s (bands at 195 k-points) to 75 s (bands at 663 k-points) on 16 vCPUs, summing to 18 min.", "BoltzTraP2, band interpolation and Boltzmann transport, 4 runs (12 atoms, 8 bands): from 6 s (80 irreducible k-points) to 14 s (1,260 irreducible k-points) on 4 vCPUs (AMD EPYC), summing to 36 s.", "BoltzTraP2, band interpolation and Boltzmann transport, 2 runs (12 atoms, 8 bands): 38 s (3,432 irreducible k-points) and 4.9 min (9,282 irreducible k-points) on 32 vCPUs.", "Together these used 7.8 vCPU-hours."]}}